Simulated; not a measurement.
{"material": "amorphous Si₇₃C₂₇ at 2.174 g/cm³", "family": "covalent amorphous films", "design": {"base": "Si", "second": "C", "second_percent": 27, "third": null, "third_percent": 0, "fourth": null, "fourth_percent": 0, "packing": 89}, "nominal_atomic_percent": {"C": 27.0, "Si": 73.0}, "method": "One cell of this glass, which learned potentials quenched from the melt and DFT then relaxed. One cell's values scatter about the glass's. Springs hindered gas molecules from forming while it was hot, and where there is Si they also hinder any O from bonding to C or H. The density is an input. So fast a quench leaves far more dangling bonds than a real film has, and the composition may really crystallise or unmix. VASP then calculated the cells in r²SCAN+rVV10 at one k-point, without spin. A cell counts as relaxed if no force is over 0.15 eV/Å. A learned potential proposes how the ions follow a strain or a field, and directions in which it slides are pinned. That can leave one cell's modulus a fifth too high. The moduli are Voigt's averages, an upper bound. Neighbours are counted within 0.4 Å of the sum of their covalent radii but not across four-membered rings, and their means are over the atoms other than hydrogen. The mean bond length averages each kind of bond's median, and leaves out bonds to hydrogen. The formation energy is from the elements' crystals and molecules, whose runs had their own cutoff and k-meshes, with no correction. The electrons' responses are plain r²SCAN's. The spectrum is of independent electrons on a finer mesh, with the empty bands raised by HSE06's shift. The index is at 633 nm, from ε∞ in a finite field, with that spectrum's dispersion. A defect's absorption can pull a cell's index below √ε∞.", "check_against_measurements": {"summary": "Against measurements on deposited films, at their measured densities, this method's mean error, and its root-mean-square error in a change, were: Young's modulus 15% high and 31% (9 cases, and 4 with no value); index 31% high and 76% (10 cases, and 7 with no value); dielectric constant κ 4% low and 23% (13 cases, and 1 with no value). Over amorphous materials of all sorts, they were 1% high and 2% for 50 bond lengths, and 1% high and 13% for 53 coordination numbers. The index did no better than predicting no change. No formation energy or thermal conductivity was compared.", "properties": {"Young's modulus": {"bar": "missed, with an error in a change of 31%, against a bar of 22% and 143% for predicting no change", "least_change_taken_as_resolved": "37%"}, "dielectric constant κ": {"bar": "missed, with an error in a change of 23%, against a bar of 15% and 40% for predicting no change", "least_change_taken_as_resolved": "27%"}, "mean bond length": {"bar": "missed, with an error in a change of 2.7% among films, against a bar of 2% and 22% for predicting no change", "least_change_taken_as_resolved": "4%"}, "mean coordination number": {"bar": "missed, with an error in a change of 13% (15% among films), against a bar of 10% and 69% for predicting no change", "least_change_taken_as_resolved": "17%"}}, "failed": {"refractive index": "an error in a change of 76%, against a bar of 3.5% and 18% for predicting no change"}}, "atoms_in_the_cell": {"C": 27, "Si": 73}, "density_g_per_cm3": 2.174, "youngs_modulus_gpa": 103.348, "mean_coordination": 3.76, "mean_bond_length_angstrom": 2.138, "formation_energy_ev_per_atom": 0.367, "pressure_gpa": -5.579, "bulk_modulus_gpa": 55.208, "shear_modulus_gpa": 43.496, "failures": [], "structure_from_the_learned_potential": {"cubic_cell_side_angstrom": 12.195, "positions_angstrom": {"C": [[1.731, 8.818, 9.81], [0.197, 7.883, 7.214], [2.353, 10.565, 0.146], [1.579, 3.956, 7.134], [1.306, 1.601, 5.044], [9.415, 7.191, 6.613], [3.046, 11.574, 9.432], [8.528, 6.36, 9.318], [10.028, 4.798, 11.006], [11.393, 10.45, 8.966], [8.548, 4.427, 6.841], [1.975, 6.12, 9.529], [9.097, 0.606, 4.646], [0.663, 1.144, 8.191], [11.047, 2.694, 6.257], [11.569, 0.664, 10.901], [0.984, 9.739, 2.707], [11.838, 5.559, 5.167], [1.162, 7.352, 0.44], [2.489, 6.615, 5.568], [11.409, 7.539, 10.165], [11.209, 5.197, 8.197], [11.538, 11.693, 6.045], [0.8, 3.455, 10.165], [11.634, 9.931, 12.162], [6.076, 6.499, 7.474], [9.995, 2.378, 8.995]], "Si": [[11.852, 1.948, 9.654], [0.684, 12.091, 4.814], [4.114, 6.268, 4.868], [3.184, 1.703, 4.721], [8.051, 4.326, 1.065], [11.561, 6.859, 1.185], [0.312, 8.772, 4.212], [7.328, 7.344, 10.361], [1.139, 9.367, 0.866], [2.72, 3.076, 10.044], [7.387, 10.139, 3.009], [8.07, 6.137, 7.552], [6.934, 3.513, 6.586], [11.898, 11.794, 7.81], [5.504, 7.768, 6.09], [0.654, 2.357, 6.671], [3.774, 0.024, 3.068], [9.211, 3.124, 10.505], [4.063, 11.255, 7.856], [8.783, 4.579, 4.89], [2.433, 1.008, 8.897], [4.891, 0.739, 11.782], [2.953, 7.716, 8.884], [6.806, 1.249, 7.002], [8.118, 5.147, 10.918], [1.494, 5.113, 5.545], [5.122, 4.981, 6.721], [2.054, 10.493, 10.546], [9.114, 0.788, 8.16], [2.871, 12.185, 0.827], [9.156, 9.081, 6.634], [9.447, 10.494, 8.787], [0.817, 4.77, 8.743], [1.013, 7.315, 10.716], [0.695, 2.674, 3.501], [11.297, 6.827, 3.736], [2.689, 3.861, 3.859], [3.463, 5.385, 10.536], [3.359, 3.523, 7.713], [10.15, 3.686, 7.609], [8.538, 9.301, 10.925], [0.017, 8.706, 8.819], [6.159, 12.136, 3.018], [8.737, 2.111, 0.399], [9.269, 11.21, 3.892], [0.903, 1.779, 1.239], [11.985, 11.119, 10.687], [10.974, 1.037, 0.389], [5.963, 4.038, 2.115], [1.637, 8.117, 6.103], [10.845, 10.111, 5.296], [5.242, 6.814, 9.265], [11.063, 3.847, 4.735], [3.643, 9.069, 6.942], [4.287, 1.308, 6.887], [4.882, 11.445, 10.045], [11.239, 6.506, 6.802], [10.635, 8.412, 11.674], [11.817, 11.022, 2.995], [10.23, 0.965, 6.019], [2.404, 5.811, 0.571], [7.355, 1.161, 4.654], [6.979, 0.453, 0.8], [0.786, 3.839, 12.122], [8.182, 10.561, 0.72], [10.371, 6.048, 9.657], [9.056, 6.941, 4.734], [7.419, 8.679, 4.931], [3.97, 5.331, 2.547], [2.236, 10.616, 3.87], [6.93, 3.418, 4.125], [10.52, 11.03, 1.049], [10.795, 4.754, 0.483]]}}, "structure_relaxed_by_dft": {"cubic_cell_side_angstrom": 12.195, "positions_angstrom": {"C": [[1.738, 8.8, 9.79], [0.234, 7.892, 7.215], [2.453, 10.471, 0.163], [1.557, 3.966, 7.152], [1.303, 1.606, 5.068], [9.437, 7.211, 6.569], [3.083, 11.58, 9.463], [8.52, 6.39, 9.242], [9.891, 4.859, 11.068], [11.392, 10.444, 8.987], [8.561, 4.456, 6.809], [1.951, 6.087, 9.536], [9.095, 0.631, 4.679], [0.652, 1.142, 8.221], [11.045, 2.715, 6.29], [11.512, 0.628, 10.907], [1.009, 9.774, 2.731], [11.877, 5.578, 5.174], [1.149, 7.333, 0.457], [2.549, 6.62, 5.618], [11.405, 7.533, 10.171], [11.195, 5.214, 8.22], [11.525, 11.72, 6.097], [0.744, 3.434, 10.187], [11.662, 9.927, 12.172], [6.06, 6.465, 7.396], [9.91, 2.411, 9.034]], "Si": [[11.786, 1.925, 9.694], [0.667, 12.096, 4.85], [4.138, 6.307, 4.793], [3.185, 1.705, 4.708], [8.436, 3.955, 1.646], [11.547, 6.853, 1.205], [0.304, 8.812, 4.234], [7.284, 7.377, 10.3], [1.171, 9.348, 0.879], [2.698, 3.076, 10.062], [7.382, 10.163, 3.039], [8.082, 6.174, 7.493], [7.011, 3.522, 6.458], [11.966, 11.76, 7.839], [5.506, 7.781, 6.026], [0.647, 2.368, 6.694], [3.78, 12.173, 3.126], [9.083, 3.17, 10.553], [4.022, 11.299, 7.831], [8.836, 4.647, 4.868], [2.39, 1.006, 9.007], [4.892, 0.735, 11.823], [2.864, 7.679, 8.794], [6.778, 1.313, 6.976], [8.027, 5.226, 10.708], [1.53, 5.121, 5.578], [5.126, 4.952, 6.552], [2.061, 10.468, 10.557], [9.028, 0.829, 8.171], [2.896, 12.095, 0.861], [9.156, 9.092, 6.628], [9.44, 10.498, 8.796], [0.783, 4.749, 8.771], [1.01, 7.306, 10.716], [0.687, 2.688, 3.505], [11.321, 6.858, 3.741], [2.693, 3.859, 3.854], [3.438, 5.363, 10.546], [3.357, 3.548, 7.703], [10.14, 3.712, 7.631], [8.539, 9.269, 10.962], [0.017, 8.71, 8.832], [6.159, 12.166, 3.041], [8.752, 2.009, 0.405], [9.272, 11.234, 3.941], [0.841, 1.751, 1.295], [12.037, 11.111, 10.696], [10.954, 0.99, 0.414], [5.896, 3.916, 1.807], [1.649, 8.122, 6.072], [10.837, 10.143, 5.33], [5.213, 6.802, 9.16], [11.082, 3.866, 4.761], [3.668, 9.133, 6.841], [4.28, 1.346, 6.887], [4.925, 11.524, 9.988], [11.251, 6.513, 6.809], [10.651, 8.409, 11.684], [11.835, 11.066, 2.975], [10.209, 1.0, 6.072], [2.373, 5.776, 0.593], [7.367, 1.253, 4.627], [6.958, 0.431, 0.807], [0.716, 3.818, 12.15], [8.162, 10.536, 0.757], [10.332, 6.064, 9.676], [9.086, 6.99, 4.689], [7.435, 8.707, 4.927], [3.989, 5.309, 2.517], [2.265, 10.522, 3.998], [7.223, 3.435, 3.706], [10.501, 10.982, 1.052], [10.711, 4.764, 0.529]]}}, "run_times": ["melt and quenches on learned NEPs in LAMMPS, and an anneal on PET-MAD-S 1.6, 6 runs (100 atoms): 4,053 to 4,363 s each on 4 vCPUs (AMD EPYC).", "r²SCAN+rVV10 relaxation in VASP, 6 runs (100 atoms): 582 to 1,621 s each on 16 vCPUs (AMD EPYC).", "r²SCAN response to a field in VASP, 3 runs (100 atoms): 1,654 to 2,777 s each on 16 vCPUs (AMD EPYC).", "r²SCAN+rVV10 force constants in VASP, 3 runs (100 atoms): 651 to 1,028 s each on 16 vCPUs (AMD EPYC).", "r²SCAN+rVV10 elastic constants in VASP, 6 runs (100 atoms): 803 to 2,615 s each on 16 vCPUs (AMD EPYC, Intel Xeon).", "HSE06 levels in VASP, 4 runs (100 atoms): 90 to 232 s each on 16 vCPUs (AMD EPYC).", "r²SCAN optical spectrum in VASP, 4 runs (100 atoms): 374 to 1,327 s each on 16 vCPUs (AMD EPYC, Intel Xeon).", "r²SCAN response to a field in VASP, with no result: 119 s on 16 vCPUs (AMD EPYC)."]}